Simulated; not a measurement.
{"material": "amorphous Ca₀.₉Sc₀.₁O₁.₀₅ on Si", "family": "amorphous insulators on silicon, germanium and other cubic channels", "design": {"channel": "Si", "host": "Ca", "guest": "Sc", "share": 0.1, "nitrogen": 0}, "what": "one periodic stack of amorphous Ca₀.₉Sc₀.₁O₁.₀₅ and Si(001), with two interfaces", "formula": "Ca54Sc6O79Si88", "method": "A stack is periodic, with two abrupt interfaces on Si(001), and has no native oxide, interlayer, hydrogen or fixed charge. The insulator has just enough extra anions to take the electrons of the faces' cut bonds. The insulator was melted and quenched between the faces by the learned potential PET-MAD, with every mass set to 25 u, under restraints that keep the channel whole, its back bonds free of anions, the anions apart and the film unpolarised. Then r²SCAN relaxed it for up to about eight steps at one k-point, with the channel's inner planes held, and lined up the two sides by the potentials at their atoms. The insulator's edges are medians over 6 cells of the glass alone, which PET-MAD quenched and r²SCAN relaxed. They are from PBE0 with 1/ε∞ of exact exchange, in one snapshot of PET-MAD's zero-point and 300 K vibrations. The channel's edges are HSE06's at r²SCAN's lattice, with the valence edge raised as spin–orbit coupling raises r²SCAN's. The code is our DFT code, but for the channel's lattice and spin–orbit shift and the glass's ε∞, which are VASP's.", "check_against_measurements": {"summary": "This method failed its check, against internal photoemission from one group on 12 channels and photoemission from seven groups on silicon. Between channels, a change in the insulator's conduction edge over the channel's valence edge was 0.68 eV off (root mean square), where 0.5 was allowed and predicting no change gives 0.70. A change of insulator was 0.69 eV off for electrons, against 0.64, and 0.87 for holes, against 0.92. Without silica, both were about twice as far off as predicting no change. Against internal photoemission, the conduction edges of insulators other than silica lay 0.5 eV too low on silicon, on average, and 0.5 eV too high on germanium. Barriers for holes were 0.7 eV too high on average, and Al₂O₃'s and HfO₂'s on silicon 0.9 to 2.3 eV too high. Nine of the alloy channels weren't compared, SiGe among them. The channel's gap, which the barrier for electrons subtracts, is unchecked, as are the density, the permittivity and the bonds.", "properties": {}}, "caveats": ["The potential feels no long-range field, and it sets where the ions near the interface end up, and so the interface's dipole. Melting eight pairs again in r²SCAN moved their mean barriers by up to 0.7 eV, and the standard errors leave that out.", "A stack has a gap if r²SCAN gives it over 0.3 eV at its one k-point. The others are averaged in, and the mean is unsound if they are the majority.", "By our own rule, a cell is partly crystallised if its cations' strongest Bragg peak is over half a perfect crystal's. Glassy ones have 0.15 to 0.4 of it, and some lie between.", "The hybrid's gaps of these glasses can miss those of real films by about 2 eV either way. Silica's is 9.9 eV against a measured 8.9 (Afanas'ev and Stesmans, 2000)."], "this_stack": {"electron_barrier_ev": 1.683, "hole_barrier_ev": 2.172, "r2scan_gap_at_one_k_point_ev": 1.012}, "mean_of_all_stacks": {"electron_barrier_ev": 1.365, "hole_barrier_ev": 2.49, "percent_with_a_gap": 90.0}, "partly_crystallised": false, "strongest_bragg_peak_of_the_cations": 0.198, "mean_atom_of_the_channel_faces": {"bonds_to_insulator_anions": 2.0, "bonds_to_insulator_cations": 0.0, "bonds_along_the_face": 0.0, "share_with_under_four_bonds": 0.0}, "largest_force_left_ev_angstrom": 0.263, "quench_ps": 14.1, "structure_from_learned_potential": {"lattice_angstrom": [[10.88, 0.0, 0.0], [0.0, 10.88, 0.0], [0.0, 0.0, 34.564]], "sites_fractional": [["Si", 0.0272, 0.0183, 0.3969], ["Si", 0.2374, 0.2333, 0.3915], ["Si", 0.9801, 0.4817, 0.395], ["Si", 0.2788, 0.7681, 0.3978], ["Si", 0.4748, 0.9875, 0.3957], ["Si", 0.7764, 0.2693, 0.3995], ["Si", 0.5241, 0.5247, 0.3939], ["Si", 0.7375, 0.7357, 0.394], ["Si", 0.124, 0.3772, 0.3549], ["Si", 0.3761, 0.1242, 0.3529], ["Si", 0.1297, 0.8715, 0.3572], ["Si", 0.3788, 0.6287, 0.3553], ["Si", 0.6313, 0.3736, 0.3571], ["Si", 0.8776, 0.1244, 0.3583], ["Si", 0.6245, 0.88, 0.3569], ["Si", 0.8757, 0.6239, 0.3547], ["Si", 0.9991, 0.2489, 0.3158], ["Si", 0.2487, 0.9977, 0.3149], ["Si", 0.0022, 0.7509, 0.3162], ["Si", 0.2513, 0.5023, 0.316], ["Si", 0.5038, 0.2525, 0.3158], ["Si", 0.7514, 0.0026, 0.317], ["Si", 0.5028, 0.7534, 0.3153], ["Si", 0.7499, 0.4996, 0.3151], ["Si", 0.125, 0.125, 0.2754], ["Si", 0.375, 0.375, 0.2754], ["Si", 0.125, 0.625, 0.2754], ["Si", 0.375, 0.875, 0.2754], ["Si", 0.625, 0.125, 0.2754], ["Si", 0.875, 0.375, 0.2754], ["Si", 0.625, 0.625, 0.2754], ["Si", 0.875, 0.875, 0.2754], ["Si", 0.0, 0.0, 0.2361], ["Si", 0.25, 0.25, 0.2361], ["Si", 0.0, 0.5, 0.2361], ["Si", 0.25, 0.75, 0.2361], ["Si", 0.5, 0.0, 0.2361], ["Si", 0.75, 0.25, 0.2361], ["Si", 0.5, 0.5, 0.2361], ["Si", 0.75, 0.75, 0.2361], ["Si", 0.125, 0.375, 0.1967], ["Si", 0.375, 0.125, 0.1967], ["Si", 0.125, 0.875, 0.1967], ["Si", 0.375, 0.625, 0.1967], ["Si", 0.625, 0.375, 0.1967], ["Si", 0.875, 0.125, 0.1967], ["Si", 0.625, 0.875, 0.1967], ["Si", 0.875, 0.625, 0.1967], ["Si", 0.0, 0.25, 0.1574], ["Si", 0.25, 0.0, 0.1574], ["Si", 0.0, 0.75, 0.1574], ["Si", 0.25, 0.5, 0.1574], ["Si", 0.5, 0.25, 0.1574], ["Si", 0.75, 0.0, 0.1574], ["Si", 0.5, 0.75, 0.1574], ["Si", 0.75, 0.5, 0.1574], ["Si", 0.125, 0.125, 0.118], ["Si", 0.375, 0.375, 0.118], ["Si", 0.125, 0.625, 0.118], ["Si", 0.375, 0.875, 0.118], ["Si", 0.625, 0.125, 0.118], ["Si", 0.875, 0.375, 0.118], ["Si", 0.625, 0.625, 0.118], ["Si", 0.875, 0.875, 0.118], ["Si", 0.9999, 0.0028, 0.0792], ["Si", 0.2513, 0.2509, 0.0786], ["Si", 0.0017, 0.4999, 0.0782], ["Si", 0.2508, 0.7507, 0.0779], ["Si", 0.501, 0.0016, 0.0768], ["Si", 0.7501, 0.2515, 0.0776], ["Si", 0.502, 0.4993, 0.0796], ["Si", 0.7462, 0.7555, 0.0794], ["Si", 0.1304, 0.3776, 0.0382], ["Si", 0.382, 0.1361, 0.0379], ["Si", 0.1277, 0.8828, 0.0396], ["Si", 0.3839, 0.627, 0.0398], ["Si", 0.6284, 0.382, 0.0388], ["Si", 0.8831, 0.1324, 0.0387], ["Si", 0.6326, 0.8826, 0.0365], ["Si", 0.8743, 0.6315, 0.0423], ["Si", 0.026, 0.235, 0.9978], ["Si", 0.2365, 0.0307, 0.0007], ["Si", 0.9777, 0.7728, 0.0037], ["Si", 0.2805, 0.4819, 0.0011], ["Si", 0.4919, 0.2791, 0.9971], ["Si", 0.7842, 0.993, 0.9981], ["Si", 0.5291, 0.7301, 0.9994], ["Si", 0.7391, 0.5267, 0.0017], ["O", 0.0359, 0.7086, 0.9656], ["O", 0.5459, 0.8145, 0.491], ["O", 0.658, 0.7554, 0.7008], ["O", 0.3555, 0.1554, 0.6162], ["Ca", 0.3711, 0.4288, 0.7362], ["O", 0.8044, 0.7843, 0.5576], ["Ca", 0.0214, 0.7517, 0.4481], ["O", 0.803, 0.4702, 0.964], ["O", 0.4836, 0.5495, 0.8841], ["Sc", 0.3344, 0.0423, 0.6644], ["O", 0.1174, 0.4755, 0.8858], ["O", 0.7728, 0.5876, 0.6397], ["Ca", 0.2485, 0.7627, 0.9634], ["Ca", 0.6245, 0.6264, 0.4728], ["O", 0.9796, 0.1851, 0.7497], ["Ca", 0.091, 0.4577, 0.6465], ["O", 0.0542, 0.7754, 0.83], ["Ca", 0.6661, 0.7935, 0.7638], ["O", 0.4736, 0.7749, 0.9586], ["O", 0.2737, 0.0202, 0.8182], ["Sc", 0.8819, 0.6465, 0.5288], ["O", 0.8247, 0.3995, 0.8857], ["O", 0.3817, 0.3794, 0.985], ["Ca", 0.9207, 0.0726, 0.6378], ["Ca", 0.1404, 0.1927, 0.7095], ["O", 0.006, 0.041, 0.5782], ["O", 0.233, 0.7084, 0.4377], ["Ca", 0.8591, 0.2847, 0.7072], ["O", 0.7969, 0.2971, 0.5434], ["O", 0.8836, 0.3731, 0.4105], ["Ca", 0.6225, 0.5126, 0.694], ["Ca", 0.1388, 0.1366, 0.4726], ["O", 0.2528, 0.7446, 0.5676], ["Ca", 0.5886, 0.6117, 0.6092], ["Ca", 0.6104, 0.3856, 0.5399], ["Ca", 0.6654, 0.8756, 0.9266], ["O", 0.0353, 0.7272, 0.5112], ["O", 0.0792, 0.9208, 0.7444], ["O", 0.7883, 0.5351, 0.4947], ["O", 0.7444, 0.0486, 0.9567], ["Sc", 0.6285, 0.8134, 0.5471], ["O", 0.7249, 0.0782, 0.6121], ["O", 0.5172, 0.58, 0.7493], ["Sc", 0.1917, 0.8806, 0.8517], ["O", 0.95, 0.5535, 0.5733], ["Ca", 0.126, 0.8977, 0.5451], ["Ca", 0.5246, 0.0415, 0.5929], ["Sc", 0.9822, 0.395, 0.8555], ["O", 0.4821, 0.4835, 0.4372], ["Ca", 0.8956, 0.3614, 0.4887], ["O", 0.1282, 0.1282, 0.9861], ["O", 0.6772, 0.6567, 0.8227], ["O", 0.249, 0.0442, 0.5174], ["O", 0.8169, 0.956, 0.7946], ["Ca", 0.8765, 0.998, 0.7328], ["Ca", 0.913, 0.7194, 0.6133], ["Ca", 0.4659, 0.9311, 0.8241], ["O", 0.9806, 0.4937, 0.8081], ["O", 0.4404, 0.5851, 0.6572], ["O", 0.6375, 0.6307, 0.9876], ["O", 0.0589, 0.2333, 0.8469], ["Ca", 0.7932, 0.5346, 0.7835], ["Ca", 0.3815, 0.6946, 0.5186], ["O", 0.5189, 0.051, 0.4361], ["O", 0.2941, 0.2772, 0.4326], ["Ca", 0.5413, 0.109, 0.7246], ["Ca", 0.8279, 0.4053, 0.6009], ["Ca", 0.3975, 0.3739, 0.6347], ["Ca", 0.2316, 0.4841, 0.4525], ["Ca", 0.2927, 0.7126, 0.6298], ["O", 0.8923, 0.8769, 0.6672], ["O", 0.1592, 0.643, 0.7604], ["O", 0.744, 0.1176, 0.7001], ["Ca", 0.8483, 0.6758, 0.695], ["O", 0.868, 0.717, 0.7609], ["O", 0.724, 0.2278, 0.4411], ["O", 0.4738, 0.2523, 0.5093], ["O", 0.0342, 0.5424, 0.4335], ["O", 0.0556, 0.985, 0.8765], ["Ca", 0.4169, 0.7427, 0.893], ["O", 0.5513, 0.2331, 0.957], ["O", 0.6322, 0.0024, 0.5314], ["O", 0.2137, 0.7872, 0.9021], ["O", 0.5167, 0.9367, 0.8876], ["O", 0.001, 0.9731, 0.4408], ["O", 0.8018, 0.7582, 0.8973], ["Ca", 0.0988, 0.8624, 0.6793], ["Ca", 0.6842, 0.9489, 0.4641], ["Ca", 0.8349, 0.7945, 0.8335], ["O", 0.4972, 0.9172, 0.7597], ["O", 0.2923, 0.9766, 0.9614], ["O", 0.2295, 0.5403, 0.9612], ["Ca", 0.9962, 0.8195, 0.91], ["O", 0.0871, 0.6709, 0.6491], ["O", 0.5952, 0.385, 0.6069], ["Ca", 0.3286, 0.4297, 0.9086], ["O", 0.9469, 0.2929, 0.646], ["Ca", 0.6334, 0.2156, 0.6505], ["O", 0.1015, 0.3164, 0.4974], ["O", 0.3274, 0.1134, 0.7191], ["Ca", 0.4438, 0.0408, 0.5004], ["O", 0.3047, 0.225, 0.8944], ["O", 0.1366, 0.0649, 0.6581], ["O", 0.132, 0.1291, 0.4043], ["O", 0.9826, 0.2806, 0.9551], ["Sc", 0.0389, 0.7667, 0.772], ["O", 0.5191, 0.0377, 0.6637], ["O", 0.1863, 0.3929, 0.7024], ["Ca", 0.4282, 0.0887, 0.9227], ["Ca", 0.7679, 0.2788, 0.9379], ["Ca", 0.2627, 0.2389, 0.8299], ["O", 0.3462, 0.759, 0.8317], ["Ca", 0.8106, 0.0945, 0.5548], ["O", 0.2173, 0.3961, 0.5968], ["Ca", 0.1488, 0.5658, 0.5538], ["O", 0.5568, 0.8331, 0.5998], ["O", 0.5257, 0.3259, 0.6978], ["O", 0.3075, 0.8598, 0.679], ["Ca", 0.2869, 0.3214, 0.5308], ["Ca", 0.5097, 0.2725, 0.4467], ["O", 0.3742, 0.8815, 0.4078], ["O", 0.837, 0.4793, 0.7235], ["Ca", 0.0583, 0.4722, 0.7474], ["O", 0.7857, 0.782, 0.4361], ["Ca", 0.2879, 0.9475, 0.7541], ["Ca", 0.9877, 0.0791, 0.81], ["Ca", 0.1099, 0.1573, 0.9069], ["Ca", 0.0168, 0.4997, 0.9431], ["Ca", 0.4554, 0.738, 0.7077], ["Ca", 0.697, 0.5702, 0.8862], ["O", 0.2959, 0.5141, 0.5113], ["O", 0.631, 0.6301, 0.4045], ["O", 0.8816, 0.8787, 0.9864], ["O", 0.3153, 0.4272, 0.8036], ["Ca", 0.679, 0.9075, 0.6547], ["Ca", 0.1817, 0.5875, 0.8264], ["Ca", 0.1525, 0.1775, 0.601], ["Ca", 0.4727, 0.5823, 0.8144], ["O", 0.5705, 0.6212, 0.5424]]}, "structure_after_r2scan": {"lattice_angstrom": [[10.88, 0.0, 0.0], [0.0, 10.88, 0.0], [0.0, 0.0, 34.564]], "sites_fractional": [["Si", 0.023, 0.0149, 0.3947], ["Si", 0.2339, 0.2292, 0.3895], ["Si", 0.9737, 0.4822, 0.3915], ["Si", 0.2713, 0.7659, 0.3966], ["Si", 0.4706, 0.9839, 0.396], ["Si", 0.7703, 0.2718, 0.3967], ["Si", 0.5213, 0.5215, 0.3921], ["Si", 0.7327, 0.7292, 0.3938], ["Si", 0.1227, 0.3769, 0.3539], ["Si", 0.3764, 0.1223, 0.3524], ["Si", 0.1252, 0.8686, 0.3558], ["Si", 0.3756, 0.6274, 0.3551], ["Si", 0.6281, 0.3742, 0.3549], ["Si", 0.8728, 0.1227, 0.3577], ["Si", 0.6217, 0.8769, 0.3575], ["Si", 0.8692, 0.6234, 0.3526], ["Si", 0.9973, 0.247, 0.3155], ["Si", 0.2476, 0.9957, 0.3146], ["Si", 0.9992, 0.7487, 0.3151], ["Si", 0.2505, 0.5013, 0.3154], ["Si", 0.5021, 0.2507, 0.3149], ["Si", 0.7486, 0.9999, 0.3167], ["Si", 0.5007, 0.7523, 0.3154], ["Si", 0.7474, 0.4981, 0.3136], ["Si", 0.125, 0.125, 0.2754], ["Si", 0.375, 0.375, 0.2754], ["Si", 0.125, 0.625, 0.2754], ["Si", 0.375, 0.875, 0.2754], ["Si", 0.625, 0.125, 0.2754], ["Si", 0.875, 0.375, 0.2754], ["Si", 0.625, 0.625, 0.2754], ["Si", 0.875, 0.875, 0.2754], ["Si", 0.0, 0.0, 0.2361], ["Si", 0.25, 0.25, 0.2361], ["Si", 0.0, 0.5, 0.2361], ["Si", 0.25, 0.75, 0.2361], ["Si", 0.5, 0.0, 0.2361], ["Si", 0.75, 0.25, 0.2361], ["Si", 0.5, 0.5, 0.2361], ["Si", 0.75, 0.75, 0.2361], ["Si", 0.125, 0.375, 0.1967], ["Si", 0.375, 0.125, 0.1967], ["Si", 0.125, 0.875, 0.1967], ["Si", 0.375, 0.625, 0.1967], ["Si", 0.625, 0.375, 0.1967], ["Si", 0.875, 0.125, 0.1967], ["Si", 0.625, 0.875, 0.1967], ["Si", 0.875, 0.625, 0.1967], ["Si", 0.0, 0.25, 0.1574], ["Si", 0.25, 0.0, 0.1574], ["Si", 0.0, 0.75, 0.1574], ["Si", 0.25, 0.5, 0.1574], ["Si", 0.5, 0.25, 0.1574], ["Si", 0.75, 0.0, 0.1574], ["Si", 0.5, 0.75, 0.1574], ["Si", 0.75, 0.5, 0.1574], ["Si", 0.125, 0.125, 0.118], ["Si", 0.375, 0.375, 0.118], ["Si", 0.125, 0.625, 0.118], ["Si", 0.375, 0.875, 0.118], ["Si", 0.625, 0.125, 0.118], ["Si", 0.875, 0.375, 0.118], ["Si", 0.625, 0.625, 0.118], ["Si", 0.875, 0.875, 0.118], ["Si", 0.9992, 0.0018, 0.0789], ["Si", 0.2507, 0.2499, 0.0784], ["Si", 0.0007, 0.5001, 0.078], ["Si", 0.25, 0.7504, 0.0779], ["Si", 0.5003, 0.0004, 0.0766], ["Si", 0.7494, 0.2508, 0.0776], ["Si", 0.5017, 0.4989, 0.0795], ["Si", 0.7454, 0.755, 0.0791], ["Si", 0.1258, 0.3741, 0.038], ["Si", 0.3783, 0.1313, 0.0374], ["Si", 0.1239, 0.8784, 0.039], ["Si", 0.3806, 0.6248, 0.0397], ["Si", 0.6254, 0.3785, 0.0386], ["Si", 0.8773, 0.1275, 0.0382], ["Si", 0.6266, 0.8772, 0.0357], ["Si", 0.8713, 0.6291, 0.0417], ["Si", 0.021, 0.2286, 0.9978], ["Si", 0.2322, 0.0248, 0.0002], ["Si", 0.9723, 0.7708, 0.0024], ["Si", 0.2771, 0.4789, 0.0016], ["Si", 0.4865, 0.2755, 0.997], ["Si", 0.7762, 0.9875, 0.9973], ["Si", 0.524, 0.7234, 0.9979], ["Si", 0.7355, 0.5233, 0.0012], ["O", 0.0287, 0.7068, 0.9638], ["O", 0.5345, 0.7665, 0.4893], ["O", 0.6379, 0.7135, 0.6967], ["O", 0.3621, 0.1231, 0.6134], ["Ca", 0.3678, 0.3787, 0.7338], ["O", 0.7836, 0.7599, 0.5548], ["Ca", 0.008, 0.7517, 0.4467], ["O", 0.8015, 0.4646, 0.9641], ["O", 0.4605, 0.5324, 0.8797], ["Sc", 0.3339, 0.0163, 0.6621], ["O", 0.098, 0.4708, 0.8889], ["O", 0.7874, 0.5571, 0.6378], ["Ca", 0.2401, 0.7575, 0.9616], ["Ca", 0.6036, 0.578, 0.4758], ["O", 0.9944, 0.1748, 0.7505], ["Ca", 0.1039, 0.4386, 0.6448], ["O", 0.0415, 0.7581, 0.8286], ["Ca", 0.6335, 0.7527, 0.7595], ["O", 0.4679, 0.7657, 0.9566], ["O", 0.2591, 0.0065, 0.8165], ["Sc", 0.8725, 0.6299, 0.5249], ["O", 0.798, 0.3813, 0.8841], ["O", 0.3773, 0.3765, 0.9846], ["Ca", 0.9196, 0.0464, 0.6361], ["Ca", 0.1324, 0.1703, 0.7017], ["O", 0.9927, 0.0195, 0.5756], ["O", 0.2257, 0.7139, 0.4379], ["Ca", 0.8585, 0.2666, 0.7092], ["O", 0.7902, 0.265, 0.5422], ["O", 0.881, 0.3718, 0.4067], ["Ca", 0.6105, 0.4767, 0.6952], ["Ca", 0.1317, 0.1323, 0.4693], ["O", 0.2626, 0.7599, 0.556], ["Ca", 0.5989, 0.5735, 0.6107], ["Ca", 0.6045, 0.3542, 0.5432], ["Ca", 0.6595, 0.865, 0.9249], ["O", 0.0243, 0.7241, 0.51], ["O", 0.0788, 0.8821, 0.7377], ["O", 0.7886, 0.5198, 0.4889], ["O", 0.7322, 0.0409, 0.9559], ["Sc", 0.6038, 0.7661, 0.5464], ["O", 0.7222, 0.0418, 0.6113], ["O", 0.488, 0.5502, 0.7465], ["Sc", 0.1819, 0.8644, 0.8499], ["O", 0.9423, 0.5314, 0.5671], ["Ca", 0.1132, 0.8937, 0.5408], ["Ca", 0.5235, 0.0007, 0.5938], ["Sc", 0.9659, 0.3783, 0.8604], ["O", 0.4732, 0.4693, 0.4333], ["Ca", 0.8777, 0.3396, 0.4867], ["O", 0.1244, 0.1232, 0.9856], ["O", 0.6556, 0.6355, 0.8187], ["O", 0.2297, 0.0682, 0.5224], ["O", 0.8259, 0.9556, 0.7955], ["Ca", 0.8795, 0.9715, 0.7339], ["Ca", 0.909, 0.6967, 0.6092], ["Ca", 0.4541, 0.9209, 0.8233], ["O", 0.9723, 0.469, 0.8118], ["O", 0.4333, 0.5508, 0.651], ["O", 0.6331, 0.6249, 0.9858], ["O", 0.0489, 0.2202, 0.8518], ["Ca", 0.7936, 0.5158, 0.7842], ["Ca", 0.3337, 0.7001, 0.4984], ["O", 0.5089, 0.04, 0.4382], ["O", 0.2873, 0.2658, 0.4317], ["Ca", 0.5398, 0.0801, 0.7231], ["Ca", 0.8376, 0.3778, 0.5992], ["Ca", 0.3986, 0.3423, 0.6324], ["Ca", 0.1963, 0.4578, 0.4532], ["Ca", 0.3284, 0.713, 0.6158], ["O", 0.8898, 0.8368, 0.6639], ["O", 0.1399, 0.6087, 0.7617], ["O", 0.7508, 0.0918, 0.7], ["Ca", 0.8329, 0.6443, 0.695], ["O", 0.849, 0.7063, 0.7605], ["O", 0.7149, 0.2372, 0.4385], ["O", 0.4615, 0.2515, 0.5078], ["O", 0.0262, 0.55, 0.4289], ["O", 0.0505, 0.9672, 0.8764], ["Ca", 0.4088, 0.7291, 0.8908], ["O", 0.5442, 0.2301, 0.9565], ["O", 0.604, 0.97, 0.5314], ["O", 0.2067, 0.7687, 0.8995], ["O", 0.508, 0.9247, 0.8862], ["O", 0.0035, 0.9712, 0.4392], ["O", 0.7859, 0.7432, 0.8925], ["Ca", 0.1027, 0.8277, 0.6713], ["Ca", 0.6545, 0.9101, 0.4666], ["Ca", 0.8158, 0.7851, 0.8284], ["O", 0.491, 0.9036, 0.7603], ["O", 0.2844, 0.9704, 0.9601], ["O", 0.2245, 0.5368, 0.9617], ["Ca", 0.9869, 0.7921, 0.904], ["O", 0.1114, 0.6514, 0.6286], ["O", 0.6016, 0.354, 0.609], ["Ca", 0.3161, 0.416, 0.9105], ["O", 0.9477, 0.2689, 0.6481], ["Ca", 0.6384, 0.1842, 0.65], ["O", 0.0866, 0.3136, 0.4884], ["O", 0.3205, 0.0919, 0.7157], ["Ca", 0.4273, 0.0517, 0.5053], ["O", 0.2957, 0.2111, 0.8962], ["O", 0.1368, 0.0328, 0.6525], ["O", 0.1275, 0.1257, 0.4004], ["O", 0.9758, 0.2727, 0.955], ["Sc", 0.0288, 0.7397, 0.7697], ["O", 0.5207, 0.0077, 0.6635], ["O", 0.1877, 0.3678, 0.701], ["Ca", 0.4266, 0.0789, 0.9236], ["Ca", 0.7578, 0.272, 0.9391], ["Ca", 0.2489, 0.2174, 0.8327], ["O", 0.3345, 0.747, 0.8292], ["Ca", 0.7973, 0.0593, 0.5528], ["O", 0.2165, 0.3618, 0.5939], ["Ca", 0.1436, 0.5762, 0.5576], ["O", 0.5392, 0.79, 0.6012], ["O", 0.519, 0.2901, 0.6961], ["O", 0.3094, 0.8327, 0.6714], ["Ca", 0.2682, 0.3193, 0.5289], ["Ca", 0.501, 0.2626, 0.4448], ["O", 0.3663, 0.88, 0.4059], ["O", 0.7954, 0.4529, 0.7248], ["Ca", 0.0954, 0.4096, 0.7606], ["O", 0.7895, 0.7813, 0.4338], ["Ca", 0.2784, 0.9321, 0.7527], ["Ca", 0.9855, 0.0702, 0.8126], ["Ca", 0.1037, 0.1346, 0.9102], ["Ca", 0.0138, 0.4933, 0.9481], ["Ca", 0.4299, 0.69, 0.7002], ["Ca", 0.6777, 0.5546, 0.8822], ["O", 0.2697, 0.5126, 0.5094], ["O", 0.6274, 0.6243, 0.4058], ["O", 0.8758, 0.876, 0.9852], ["O", 0.2793, 0.3943, 0.7984], ["Ca", 0.6751, 0.873, 0.6542], ["Ca", 0.1587, 0.5751, 0.8308], ["Ca", 0.1632, 0.1411, 0.5931], ["Ca", 0.4476, 0.5633, 0.8109], ["O", 0.5799, 0.5765, 0.5443]]}, "definitions": "The barrier for holes is the channel's valence edge less the insulator's, and that for electrons is the insulator's conduction edge less the channel's. By our own rule, the glass's valence edge passes over one filled level for every 20 anions, which in oxides usually puts it 0.2 to 0.7 eV under the highest, and with nitrogen can put it further. Its conduction edge passes over up to as many empty levels that are spread over fewer than ten atoms.", "run_times": ["r²SCAN and HSE06 on the channel's crystal in our DFT code (8 atoms): 26 s on 16 vCPUs (Intel Xeon).", "melt, quench and vibrations of the glass with PET-MAD, 6 runs (115 atoms): 2,684 to 2,909 s each on 4 vCPUs (AMD EPYC).", "r²SCAN relaxation of the glass in our DFT code, 6 runs (115 atoms): 146 to 559 s each on 16 vCPUs (AMD EPYC, Intel Xeon).", "levels of the glass in our DFT code, once with HSE06 and twice with dielectric-dependent PBE0, 6 runs (115 atoms): 338 to 557 s each on 16 vCPUs (AMD EPYC, Intel Xeon).", "melt and quench of the insulator on the channel with PET-MAD, 10 runs (227 atoms): 669 to 2,847 s each on 16 vCPUs (AMD EPYC, Intel Xeon).", "r²SCAN relaxation of the stack in our DFT code, 10 runs (227 atoms): 162 to 442 s each on 16 vCPUs (AMD EPYC, Intel Xeon)."]}